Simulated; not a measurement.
{"formula": "MgGa2O4", "space_group": "Fd-3m", "property": "effective masses", "method": {"name": "r²SCAN without spin–orbit coupling or phonons, as the bare bands' conductivity masses, averaged over each edge's carriers at 300 K", "program": "The DFT code and BoltzTraP2 26.3.1", "known_error": "We have no test on bands as narrow as its holes', whose masses depend strongly on the functional, and whose real carriers often hop as small polarons, while in our tests the electrons' masses of 12 semiconductors were 8% off HSE06's."}, "notes": ["The distance to the next band is the least at one k-point, among the states within 0.1 eV of the edge.", "The remaining notes are on the crystal's structure and ground state.", "The gap in r²SCAN is typically 20 to 30% too narrow, by our tests."], "caution": "The crystal's structure or ground state is in some doubt; see the notes after the results.", "structure": {"origin_choice": 2, "cell": {"a": 8.339}, "sites": [["Mg", "8a", 0.125, 0.125, 0.125], ["Ga", "16d", 0.5, 0.5, 0.5], ["O", "32e", 0.2613, 0.2613, 0.2613]], "relaxed_in": "r²SCAN", "starting_structure": "a calculated one from the Open Quantum Materials Database"}, "values": {"electron_mass_mₑ": 0.31, "electron_density_of_states_mass_mₑ": 0.31, "effective_density_of_conduction_states_at_300_K_per_cm3": 4.3e+18, "conduction_bottom_at": "Γ", "distance_to_the_next_conduction_band_eV": 2.79, "hole_mass_mₑ": 3.1, "hole_density_of_states_mass_mₑ": 8.4, "effective_density_of_valence_states_at_300_K_per_cm3": 6.1e+20, "valence_top_at": "Γ", "distance_to_the_next_valence_band_eV": 0.0}, "ground_state": {"method": "r²SCAN", "program": "dft", "energy_above_hull_meV_per_atom": 20, "magnetic_order": "none"}, "notes_on_the_results": {"notes": ["Three bands meet at the valence top.", "The remaining notes are on the crystal's structure and ground state.", "The crystal lies 20 meV per atom above another structure of this formula, one from OQMD in space group P4_122."]}, "run_times": {"this_property": ["r²SCAN single point with band energies, 3 runs (14 atoms, 4×4×4 k-mesh): from 5 s (bands at 20 k-points) to 13 s (bands at 112 k-points) on 4 vCPUs (AMD EPYC), summing to 25 s.", "r²SCAN single point with band energies, 3 runs (14 atoms, 4×4×4 k-mesh): from 6 s (bands at 250 k-points) to 9 s (bands at 320 k-points) on 16 vCPUs, summing to 22 s.", "BoltzTraP2, band interpolation and Boltzmann transport (14 atoms, 12 bands, 381 irreducible k-points): 17 s on 4 vCPUs (AMD EPYC).", "Together these used 8.7 vCPU-minutes."]}}